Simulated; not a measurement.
{"formula": "Pd3PtTe", "space_group": "C2/m", "property": "relaxed structure and formation energy", "method": {"name": "r²SCAN", "program": "our DFT code", "known_error": "On compounds other than oxides and halides in our tests, it missed measured formation enthalpies by 0.06 eV per atom and volumes by 1.6% on average. Its competing phases and elements may have used any of our builds. Put on one zero, their energies agreed within 0.13 meV per atom in nine of ten, but about one magnetic run in fifty ended in another state."}, "notes": ["A learned potential took the relaxation's first steps, and DFT finished it. No distortion of lower symmetry was looked for, except any that an order of spins or orbitals brings, so the crystal may be unstable against one.", "The values with spin–orbit coupling rest on a further run, with no atom moved. All the others leave it out. In our tests on six compounds, our DFT code and VASP differed by 0.01 eV per atom on average in the coupling's effect on the formation energy.", "The hull is built from a list of measured and predicted phases of these elements, in the same method. Most of those were relaxed by a learned potential and then loosely by DFT, which in a few left the potential's cell as it was.", "In our tests the cohesive energies of 22 transition metals missed by 0.4 eV per atom on average, and a compound carries its elements' errors in proportion.", "The states at the Fermi level are averaged over about 0.1 eV.", "A label such as Pd1 counts that element's sites, in the structure's order.", "The formation energy is relative to fcc Pd (ferromagnetic in r²SCAN, unlike the real metal; the moments lower that metal by about 10 meV per Pd atom), fcc Pt and trigonal Te.", "Our list of phases has no other structure of this formula, so none was compared."], "structure": {"cell": {"a": 7.893, "b": 4.534, "c": 9.6, "beta": 105.43}, "sites": [["Pd", "4i", 0.0941, 0, 0.2815], ["Pd", "4i", 0.1965, 0, 0.5894], ["Pd", "4i", 0.3033, 0, 0.9104], ["Pt", "4i", 0.4058, 0, 0.2184], ["Te", "2a", 0, 0, 0], ["Te", "2d", 0, 0.5, 0.5]], "relaxed_in": "r²SCAN", "before_relaxation": {"source": "a calculated one from the Alexandria database", "space_group": "C2/m", "cell": {"a": 8.061, "b": 4.495, "c": 9.605, "beta": 103.44}, "sites": [["Pd", "4i", 0.0953, 0, 0.2827], ["Pd", "4i", 0.1982, 0, 0.5908], ["Pd", "4i", 0.302, 0, 0.9088], ["Pt", "4i", 0.4032, 0, 0.2171], ["Te", "2a", 0, 0, 0], ["Te", "2d", 0, 0.5, 0.5]]}}, "values": {"formation_energy_eV_per_atom": -0.143, "energy_above_hull_meV_per_atom": 81, "cohesive_energy_eV_per_atom": 4.19, "band_gap_eV": 0.0, "states_at_fermi_level_per_eV_per_atom": 0.57, "unenhanced_sommerfeld_coefficient_mJ_per_K2_per_mol_of_atoms": 1.34, "density_g_per_cm3": 12.88, "volume_Å3_per_atom": 16.56, "magnetic_order": "none", "formation_energy_with_spin_orbit_eV_per_atom": -0.121, "band_gap_with_spin_orbit_eV": 0.0, "states_at_fermi_level_with_spin_orbit_per_eV_per_atom": 0.6, "dimensions_of_bonding": 3, "is_polar": false, "nearest_neighbours_Å": {"Pd–Te": 2.61, "Pt–Te": 2.61}, "neighbours": {"Pd1": "1 Te at 2.61 Å, 3 Pt at 2.69 Å and 7 Pd at 2.85 to 3.19 Å [3 more Te at 3.30 to 3.33 Å]", "Pd2": "3 Te at 2.75 Å, 8 Pd at 2.85 to 3.12 Å and 3 Pt (2 at 3.16 and 1 at 3.19 Å)", "Pd3": "3 Te at 2.75 Å, 4 Pt (1 at 2.85 and 3 at 2.88 Å) and 7 Pd at 2.97 to 3.19 Å", "Pt": "1 Te at 2.61 Å and 10 Pd at 2.69 to 3.19 Å [3 more Te at 3.30 to 3.33 Å]", "Te1": "8 Pd (2 at 2.61 and 6 at 2.75 Å) [TePd₈ cube]", "Te2": "2 Pt at 2.61 Å and 6 Pd at 2.75 Å [TePt₂Pd₆ cube]"}, "lowest_mixture_of_other_formulas": [{"formula": "Pd5Te", "space_group": "C2/m", "share_of_atoms": 0.4, "formation_energy_eV_per_atom": -0.208, "structure_is_by_analogy": true}, {"formula": "Pd3Te2", "space_group": "R32", "share_of_atoms": 0.333, "formation_energy_eV_per_atom": -0.398, "structure_is_from": "OQMD"}, {"formula": "PdPt3", "space_group": "Cmmm", "share_of_atoms": 0.267, "formation_energy_eV_per_atom": -0.03, "structure_is_from": "Alexandria"}], "energy_above_that_mixture_meV_per_atom": 81}, "notes_on_the_results": {"notes": ["The crystal's structure is within 0.1 Å of space group R-3m.", "Through its 1 Te, Pd1 shares corners with 7 Pd (Pd–Te–Pd 72 to 180°). Through its 3 Te, Pd2 shares edges with 3 Pd, and corners with 9 Pd (Pd–Te–Pd 111 to 180°). Through its 3 Te, Pd3 shares edges with 3 Pd, and corners with 15 Pd (Pd–Te–Pd 72 to 180°). That count leaves out Pt.", "No lower state came from starting with parallel or opposed spins."]}, "run_times": {"relaxation_and_ground_state": ["The learned potential PET-MAD, first guess at the structure, which DFT may not use (10 atoms): 15 s on 4 vCPUs (AMD EPYC).", "Our DFT code, r²SCAN single point, 3 runs (10 atoms): from 26 s (200 k-points, light settings) to 32 s (64 k-points, spin-polarised) on 4 vCPUs (AMD EPYC), summing to 86 s.", "Our DFT code, r²SCAN single point, 9 runs: from 9 s (10 atoms, 200 k-points, spin-polarised, light settings) to 50 s (20 atoms, 120 k-points, spin-polarised, light settings) on 16 vCPUs (Intel Xeon), summing to 4.0 min.", "Our DFT code, r²SCAN relaxation, 2 runs (10 atoms): 18 s (240 k-points, 5 steps) and 39 s (576 k-points, 6 steps) on 16 vCPUs (Intel Xeon).", "Our DFT code, r²SCAN single point with band energies (10 atoms, 288 k-points, bands at 346 k-points): 32 s on 16 vCPUs (Intel Xeon).", "Our DFT code, r²SCAN single point with density of states (10 atoms, 144 k-points, 1,152-point k-mesh for the density of states): 14 s on 16 vCPUs (AMD EPYC).", "Our DFT code, r²SCAN+SOC single point with density of states (10 atoms, 144 k-points, 1,152-point k-mesh for the density of states): 56 s on 16 vCPUs (Intel Xeon).", "Together these used 1.9 vCPU-hours."]}}